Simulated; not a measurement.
{"formula": "Cs4Ag3CuF12", "space_group": "Im-3m", "property": "relaxed structure and formation energy", "method": {"name": "r²SCAN", "program": "dft", "known_error": "On oxides and halides in our tests, it missed measured formation enthalpies by 0.07 eV per atom and volumes by 1% on average. Its competing phases and elements may have used any of our builds. Put on one zero, their energies agreed within 0.13 meV per atom in nine of ten, but about one magnetic run in fifty ended in another state."}, "notes": ["A learned potential took the relaxation's first steps, and DFT finished it. No distortion of lower symmetry was looked for, except any that an order of spins or orbitals brings, so the crystal may be unstable against one.", "The hull is built from a list of measured and predicted phases of these elements, in the same method. Most of those were relaxed by a learned potential and then loosely by DFT, which in a few left the potential's cell as it was.", "In our tests the cohesive energies of 22 transition metals missed by 0.4 eV per atom on average, and a compound carries its elements' errors in proportion.", "The states at the Fermi level are averaged over about 0.1 eV.", "A label such as F1 counts that element's sites, in the structure's order.", "The formation energy is relative to bcc Cs, fcc Ag, fcc Cu and F₂ molecules.", "Our list of phases has no other structure of this formula, so none was compared.", "Without a U, r²SCAN can turn an insulating oxide or halide with moments into a metal.", "r²SCAN can give a metal moments that are too large, or that the real one lacks, and can choose the wrong order."], "structure": {"cell": {"a": 8.775}, "sites": [["Cs", "8c", 0.25, 0.25, 0.25], ["Ag", "6b", 0, 0.5, 0.5], ["Cu", "2a", 0, 0, 0], ["F", "12d", 0.25, 0, 0.5], ["F", "12e", 0.2191, 0, 0]], "relaxed_in": "r²SCAN", "before_relaxation": {"source": "a calculated one from the Alexandria database", "space_group": "Im-3m", "cell": {"a": 8.921}, "sites": [["Cs", "8c", 0.25, 0.25, 0.25], ["Ag", "6b", 0, 0.5, 0.5], ["Cu", "2a", 0, 0, 0], ["F", "12d", 0.25, 0, 0.5], ["F", "12e", 0.2215, 0, 0]]}}, "values": {"formation_energy_eV_per_atom": -2.167, "energy_above_hull_meV_per_atom": 0, "cohesive_energy_eV_per_atom": 3.46, "band_gap_eV": 0.0, "states_at_fermi_level_per_eV_per_atom": 0.13, "unenhanced_sommerfeld_coefficient_mJ_per_K2_per_mol_of_atoms": 0.3, "density_g_per_cm3": 5.64, "volume_Å3_per_atom": 16.89, "magnetic_order": "antiferromagnetic", "kind_of_order_is_decided_in_this_method": true, "net_moment_μB_per_formula_unit": 0.0, "dimensions_of_bonding": 3, "is_polar": false, "nearest_neighbours_Å": {"Cu–F": 1.92, "Ag–F": 2.19, "Cs–F": 3.1}, "neighbours": {"Cs": "12 F (6 at 3.10 and 6 at 3.11 Å) [CsF₁₂ cuboctahedron]", "Ag": "6 F (4 at 2.19 and 2 at 2.47 Å) [AgF₆ octahedron, uneven bonds]", "Cu": "6 F at 1.92 Å [CuF₆ octahedron]", "F1": "2 Ag at 2.19 Å (180° apart) and 4 Cs at 3.10 Å", "F2": "1 Cu at 1.92 Å, 1 Ag at 2.47 Å (Cu–F–Ag 180°) and 4 Cs at 3.11 Å"}, "shortest_distances_of_other_pairs_Å": {"Cs–Ag": 3.8, "Cs–Cu": 3.8}, "lowest_mixture_of_other_formulas": [{"formula": "CsAgF3", "space_group": "I4/mcm", "share_of_atoms": 0.5, "formation_energy_eV_per_atom": -2.085, "structure_is_from": "the Materials Project"}, {"formula": "Cs2AgCuF6", "space_group": "I4/mmm", "share_of_atoms": 0.5, "formation_energy_eV_per_atom": -2.241, "structure_is_from": "OQMD"}], "energy_above_that_mixture_meV_per_atom": -4}, "notes_on_the_results": {"notes": ["Through its 6 F, Ag shares corners with 4 Ag (Ag–F–Ag 180°) and 2 Cu. Through its 6 F, Cu shares corners with 6 Ag. That count leaves out Cs.", "The relaxed crystal is itself among the listed phases, one from Alexandria."]}, "run_times": {"relaxation_and_ground_state": ["The learned potential PET-MAD, first guess at the structure, which DFT may not use (20 atoms): 13 s on 4 vCPUs (Intel Xeon).", "r²SCAN single point, 13 runs (20 atoms): from 8 s (5×5×5 k-mesh, light settings) to 45 s (4×4×4 k-mesh, spin-polarised, light settings) on 4 vCPUs (Intel Xeon), summing to 5.1 min.", "r²SCAN single point, 17 runs (spin-polarised): from 14 s (20 atoms, 5×5×5 k-mesh, light settings) to 1.9 min (40 atoms, 64 k-points, light settings) on 16 vCPUs (Intel Xeon), summing to 7.7 min.", "r²SCAN relaxation (20 atoms, 5×5×5 k-mesh, spin-polarised, 5 steps): 27 s on 16 vCPUs (Intel Xeon).", "r²SCAN single point with band energies (40 atoms, 128 k-points, bands at 36 k-points, spin-polarised): 65 s on 16 vCPUs (Intel Xeon).", "Together these used 2.8 vCPU-hours."]}}